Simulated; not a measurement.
{"formula": "Mg5Ir2AgIn2", "space_group": "P4/mbm", "property": "relaxed structure and formation energy", "method": {"name": "r²SCAN", "program": "our DFT code", "known_error": "On alloys and other crystals with few anions or none in our tests, it missed measured formation enthalpies by 0.05 eV per atom and volumes by 1.5% on average. Its competing phases and elements may have used any of our builds. Put on one zero, their energies agreed within 0.13 meV per atom in nine of ten, but about one magnetic run in fifty ended in another state."}, "notes": ["A learned potential took the relaxation's first steps, and DFT finished it. No distortion of lower symmetry was looked for, except any that an order of spins or orbitals brings, so the crystal may be unstable against one.", "The values with spin–orbit coupling rest on a further run, with no atom moved. All the others leave it out. In our tests on six compounds, our DFT code and VASP differed by 0.01 eV per atom on average in the coupling's effect on the formation energy.", "The hull is built from a list of measured and predicted phases of these elements, in the same method. Most of those were relaxed by a learned potential and then loosely by DFT, which in a few left the potential's cell as it was.", "In our tests the cohesive energies of 22 transition metals missed by 0.4 eV per atom on average, and a compound carries its elements' errors in proportion.", "The states at the Fermi level are averaged over about 0.1 eV.", "A label such as Mg1 counts that element's sites, in the structure's order.", "The formation energy is relative to hcp Mg, fcc Ir, fcc Ag and tetragonal In.", "Our list of phases has no other structure of this formula, so none was compared."], "structure": {"cell": {"a": 9.529, "c": 4.169}, "sites": [["Mg", "2c", 0, 0.5, 0.5], ["Mg", "8j", 0.0784, 0.2059, 0.5], ["Ir", "4g", 0.3789, 0.8789, 0], ["Ag", "2a", 0, 0, 0], ["In", "4g", 0.172, 0.672, 0]], "relaxed_in": "r²SCAN", "before_relaxation": {"source": "a calculated one from the Alexandria database", "space_group": "P4/mbm", "cell": {"a": 9.622, "c": 4.192}, "sites": [["Mg", "2c", 0, 0.5, 0.5], ["Mg", "8j", 0.0776, 0.206, 0.5], ["Ir", "4g", 0.3785, 0.8785, 0], ["Ag", "2a", 0, 0, 0], ["In", "4g", 0.172, 0.672, 0]]}}, "values": {"formation_energy_eV_per_atom": -0.245, "energy_above_hull_meV_per_atom": 100, "cohesive_energy_eV_per_atom": 3.29, "band_gap_eV": 0.0, "states_at_fermi_level_per_eV_per_atom": 0.28, "unenhanced_sommerfeld_coefficient_mJ_per_K2_per_mol_of_atoms": 0.66, "density_g_per_cm3": 7.4, "volume_Å3_per_atom": 18.93, "magnetic_order": "none", "formation_energy_with_spin_orbit_eV_per_atom": -0.233, "band_gap_with_spin_orbit_eV": 0.0, "states_at_fermi_level_with_spin_orbit_per_eV_per_atom": 0.28, "dimensions_of_bonding": 3, "is_polar": false, "nearest_neighbours_Å": {"Mg–Ir": 2.65, "Ir–In": 2.79, "Mg–Ag": 2.96}, "neighbours": {"Mg1": "4 Ir at 2.65 Å, 4 Mg at 2.90 Å and 4 In at 3.12 Å", "Mg2": "2 Ir at 2.69 Å, 4 Mg (1 at 2.90, 1 at 2.91 and 2 at 2.97 Å), 2 Ag at 2.96 Å and 4 In (2 at 3.18 and 2 at 3.37 Å)", "Ir": "6 Mg (2 at 2.65 and 4 at 2.69 Å) and 3 In (1 at 2.79 and 2 at 2.83 Å)", "Ag": "8 Mg at 2.96 Å and 4 In at 3.53 Å", "In": "3 Ir (1 at 2.79 and 2 at 2.83 Å), 10 Mg (2 at 3.12, 4 at 3.18 and 4 at 3.37 Å) and 2 Ag at 3.53 Å"}, "shortest_distances_of_other_pairs_Å": {"Ir–Ir": 3.26, "Ir–Ag": 3.79}, "lowest_mixture_of_other_formulas": [{"formula": "Mg2IrIn", "space_group": "P6_3/mmc", "share_of_atoms": 0.8, "formation_energy_eV_per_atom": -0.379, "structure_is_from": "OQMD"}, {"formula": "MgAg", "space_group": "Pm-3m", "share_of_atoms": 0.2, "formation_energy_eV_per_atom": -0.211, "structure_is_from": "the Materials Project"}], "energy_above_that_mixture_meV_per_atom": 100}, "notes_on_the_results": {"notes": ["No lower state came from starting with parallel or opposed spins."]}, "run_times": {"relaxation_and_ground_state": ["The learned potential PET-MAD, first guess at the structure, which DFT may not use (20 atoms): 12 s on 4 vCPUs (AMD EPYC).", "Our DFT code, r²SCAN single point, 6 runs (20 atoms): from 20 s (108 k-points, light settings) to 52 s (80 k-points, spin-polarised, light settings) on 4 vCPUs (Intel Xeon), summing to 3.3 min.", "Our DFT code, r²SCAN single point, 6 runs: from 9 s (20 atoms, 224 k-points) to 50 s (40 atoms, 54 k-points, spin-polarised, light settings) on 16 vCPUs, summing to 3.3 min.", "Our DFT code, r²SCAN relaxation, 2 runs (20 atoms, 4 steps): 23 s (108 k-points) and 51 s (224 k-points) on 16 vCPUs (Intel Xeon).", "Our DFT code, r²SCAN single point with band energies (20 atoms, 112 k-points, bands at 90 k-points): 29 s on 16 vCPUs (Intel Xeon).", "Our DFT code, r²SCAN single point with density of states (20 atoms, 63 k-points, 504-point k-mesh for the density of states): 30 s on 16 vCPUs (Intel Xeon).", "Our DFT code, r²SCAN+SOC single point with density of states (20 atoms, 63 k-points, 504-point k-mesh for the density of states): 55 s on 16 vCPUs (Intel Xeon).", "Together these used 2.0 vCPU-hours."]}}